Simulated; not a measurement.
{"formula": "Ba2CuS2Br2", "space_group": "I4/mmm", "property": "relaxed structure and formation energy", "method": {"name": "r²SCAN+rVV10", "program": "dft"}, "notes": ["A learned potential took the relaxation's first steps, and DFT finished it. No distortion of lower symmetry was looked for, except any that an order of spins or orbitals brings, so the crystal may be unstable against one.", "The hull is built from a list of measured and predicted phases of these elements, in the same method. Most of those were relaxed by a learned potential and then loosely by DFT, which in a few left the potential's cell as it was.", "In our tests the cohesive energies of 22 transition metals missed by 0.4 eV per atom on average, and a compound carries its elements' errors in proportion.", "The states at the Fermi level are averaged over about 0.1 eV.", "The relaxed crystal is itself among the listed phases, one from the Materials Project."], "caution": "Some of these results are doubtful; see the notes after them.", "values": {"formation_energy_eV_per_atom": -1.885, "energy_above_hull_meV_per_atom": 4, "cohesive_energy_eV_per_atom": 4.41, "band_gap_eV": 0.0, "states_at_fermi_level_per_eV_per_atom": 0.16, "unenhanced_sommerfeld_coefficient_mJ_per_K2_per_mol_of_atoms": 0.39, "density_g_per_cm3": 4.94, "volume_Å3_per_atom": 27.0, "magnetic_order": "none", "dimensions_of_bonding": 3, "is_polar": false, "nearest_neighbours_Å": {"Cu–S": 2.32, "Ba–S": 3.16, "Cu–Br": 3.25}, "neighbours": {"Ba": "4 S at 3.16 Å and 5 Br (1 at 3.38 and 4 at 3.46 Å)", "Cu": "4 S at 2.32 Å and 2 Br at 3.25 Å", "S": "2 Cu at 2.32 Å (180° apart) and 4 Ba at 3.16 Å", "Br": "1 Cu at 3.25 Å and 5 Ba (1 at 3.38 and 4 at 3.46 Å)"}, "shortest_distances_of_other_pairs_Å": {"Ba–Cu": 3.92}, "lowest_mixture_of_other_formulas": [{"formula": "BaCuS2", "space_group": "P4/nmm", "share_of_atoms": 0.571, "formation_energy_eV_per_atom": -1.389, "structure_is_from": "the Materials Project"}, {"formula": "BaBr2", "space_group": "Pnma", "share_of_atoms": 0.429, "formation_energy_eV_per_atom": -2.556, "structure_is_from": "the Materials Project"}], "energy_above_that_mixture_meV_per_atom": 4}, "structure": {"cell": {"a": 4.641, "c": 17.548}, "sites": [["Ba", "4e", 0, 0, 0.3774], ["Cu", "2a", 0, 0, 0], ["S", "4c", 0, 0.5, 0], ["Br", "4e", 0, 0, 0.185]], "relaxed_in": "r²SCAN+rVV10", "before_relaxation": {"source": "a calculated one from the Materials Project", "space_group": "I4/mmm", "cell": {"a": 4.694, "c": 17.964}, "sites": [["Ba", "4e", 0, 0, 0.3795], ["Cu", "2a", 0, 0, 0], ["S", "4c", 0, 0.5, 0], ["Br", "4e", 0, 0, 0.1831]]}}, "notes_on_the_results": {"notes": ["Through its 4 S and 5 Br, Ba shares faces with 5 Ba and 4 Cu, edges with 4 Ba, and corners with 8 Ba and 1 Cu. Through its 4 S and 2 Br, Cu shares faces with 8 Ba, and corners with 2 Ba and 4 Cu (Cu–S–Cu 180°).", "The formation energy is relative to bcc Ba, fcc Cu, orthorhombic S₈ and solid Br₂.", "Learned potentials relaxed some other structures of this formula and put them higher, and DFT didn't calculate them, so one may still be lower.", "No lower state came from starting with parallel spins."], "on_the_method": {"known_error": "On compounds with a large volume per atom in our tests, it missed measured formation enthalpies by 0.06 eV per atom and volumes by 1.7% on average. Its competing phases and elements may have used any of our builds. Put on one zero, their energies agreed within 0.13 meV per atom in nine of ten, but about one magnetic run in fifty ended in another state."}}, "run_times": {"relaxation_and_ground_state": ["r²SCAN+rVV10 single point, 5 runs (7 atoms): from 8 s (243 k-points, light settings) to 14 s (512 k-points) on 4 vCPUs (Intel Xeon), summing to 57 s.", "r²SCAN+rVV10 relaxation (7 atoms, 243 k-points, 6 steps): 8 s on 16 vCPUs (Intel Xeon).", "r²SCAN+rVV10 single point with band energies (7 atoms, 243 k-points, bands at 127 k-points): 7 s on 16 vCPUs (Intel Xeon).", "Together these used 7.8 vCPU-minutes."]}}